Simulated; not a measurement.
{"molecule": "NbH4", "what": "The cross section and rate for the ionisation of niobium tetrahydride by electrons, with its polarisability, in the gas", "formula": "H4Nb", "about": "Each species is calculated as one molecule in vacuum, in its lowest form found. Molecules are chosen to fill series, and some have never been made.", "series": ["The ions of MH4, in the gas", "The ions of NbX4, in the gas", "The ions of NbHₙ, in the gas"], "method": {"structure": "The lowest form found of the neutral, a doublet, from starts that the learned potential OrbMol-v2 proposed. It was relaxed in ωB97X-D3(BJ), in PySCF.", "cross_section": "The binary-encounter-Bethe (BEB) model of Kim and Rudd (Phys. Rev. A 50, 3954), a formula with no fitted constant, on the binding and kinetic energies of Hartree–Fock orbitals from PySCF 2.15.1. Those are in def2-TZVP. The level with the largest share (100%) of the orbital that ωB97X-D3(BJ)'s ion lacks is moved to ωB97M-V's vertical ionisation energy, as is any that lies above that, and the others keep Hartree–Fock's energies, which are often too deep. The rates depend strongly on those levels, so they're rougher than the peak. It's the total over all the ions that a collision gives, but leaves out excitation followed by autoionisation. Orbitals of like energies are listed together. Atoms beyond Ne have that basis uncontracted, and SBKJC core potentials, after Huo and Kim (Chem. Phys. Lett. 319, 576). Ionisation from those cores is left out.", "on_G₀W₀'s_levels": "The same sum, on ωB97X-D3(BJ)'s orbitals in that basis, with their binding energies from PySCF's G₀W₀ (density-fitted, by analytic continuation), and with no level moved. Each estimates a band of the photoelectron spectrum, without spin–orbit coupling, though beyond about 20 eV a real band often breaks up into satellites. Levels that DFT puts deeper than 40 eV only keep DFT's energies, and are marked so. A level's make-up is Löwdin's, in the free atoms' orbitals. Each spin has levels of its own, which only roughly stand for the ion's multiplets.", "dipole_and_polarisability": "ωB97M-V without its VV10 term, in PySCF, with all electrons in x2c-TZVPPall and diffuse functions. The polarisability is the electronic part alone, from the dipole in small static fields."}, "checks_against_measurements": ["On 1 measured peak cross section of a transition metal's compound, BEB on Hartree–Fock's levels is off by 0.30 Å² (2.0%), but that is too few to judge. BEB on G₀W₀'s levels is off by 9.7%.", "The rates, and the cross sections away from the peak, aren't checked.", "On 23 measured first photoelectron bands of transition metals' compounds (mostly closed shells), G₀W₀ is off by a mean of 0.25 eV (2.6%) and at most 0.7 eV, which passes the limit of 5% that was set beforehand. Their deeper levels aren't checked.", "On 16 measured polarisabilities (of hydrides, halides, three metallocenes and OsO4), ωB97M-V is off by a mean of 0.31 Å³ (3.6%), which passes the limit of 6% that was set beforehand, as do its trends. It had no case like this one, so this counts as unchecked."], "vertical_ionisation_energy_eV": {"ωB97M-V": 8.4, "PBE0-D3(BJ)": 8.39, "r²SCAN-D4": 8.37, "B2GP-PLYP-D3(BJ)": 8.34, "CCSD(T)": 8.3}, "Hartree–Fock_orbitals_[binding_eV,kinetic_eV,electrons]": [[10.7, 47.7, 1, "moved to the ionisation energy"], [12.0, 21.8, 2], [12.4, 23.5, 4], [12.7, 13.4, 2], [45.7, 45.9, 2], [47.1, 45.8, 2], [48.3, 45.4, 2], [76.6, 31.0, 2]], "BEB_cross_section_Å²": {"10 eV": 0.125, "12 eV": 0.283, "15 eV": 1.53, "20 eV": 3.47, "30 eV": 5.61, "50 eV": 6.84, "70 eV": 6.94, "100 eV": 6.56, "200 eV": 5.02, "500 eV": 2.88, "1000 eV": 1.73}, "its_peak": {"eV": 63, "Å²": 6.97}, "BEB_rate_coefficient_for_Maxwellian_electrons_m³_per_s": {"kT = 2 eV": {"value": 2.5e-16, "with_the_methods'_highest_and_lowest_ionisation_energies": [2.5e-16, 2.6e-16]}, "kT = 3 eV": {"value": 2e-15, "with_the_methods'_highest_and_lowest_ionisation_energies": [2e-15, 2e-15]}, "kT = 5 eV": {"value": 1.2e-14, "with_the_methods'_highest_and_lowest_ionisation_energies": [1.2e-14, 1.2e-14]}, "kT = 10 eV": {"value": 5.7e-14, "with_the_methods'_highest_and_lowest_ionisation_energies": [5.7e-14, 5.8e-14]}}, "on_G₀W₀'s_levels": {"G₀W₀_levels_[binding_eV,kinetic_eV,electrons,make-up]": [[8.4, 45.4, 1, "98% Nb 4d"], [11.3, 23.5, 2, "64% H 1s, 33% Nb 4d"], [11.6, 25.1, 4, "56% H 1s, 40% Nb 4d"], [12.1, 13.5, 2, "66% H 1s, 30% Nb 5s"], [41.4, 45.6, 2, "98% Nb 4p", "DFT's"], [42.4, 45.5, 4, "98% Nb 4p", "DFT's"], [67.4, 31.2, 2, "97% Nb 4s", "DFT's"]], "BEB_cross_section_Å²": {"10 eV": 0.132, "12 eV": 0.467, "15 eV": 2.02, "20 eV": 4.09, "30 eV": 6.29, "50 eV": 7.53, "70 eV": 7.59, "100 eV": 7.15, "200 eV": 5.44, "500 eV": 3.11, "1000 eV": 1.86}, "its_peak": {"eV": 61, "Å²": 7.63}, "BEB_rate_coefficient_for_Maxwellian_electrons_m³_per_s": {"kT = 2 eV": 3.3e-16, "kT = 3 eV": 2.5e-15, "kT = 5 eV": 1.5e-14, "kT = 10 eV": 6.6e-14}, "agreement": "Its first level, at 8.37 eV, is within 1% of ωB97M-V's vertical ionisation energy. Its peak is 10% above that on Hartree–Fock's levels, and its rate at kT = 3 eV is 27% above theirs."}, "in_ωB97M-V": {"dipole_moment_D": 0.0, "mean_polarisability_Å³": 7.69}, "atoms_in_ωB97X-D3(BJ)_Å": "Nb 0.000 0.000 0.000; H -0.178 1.391 -1.063; H -0.863 0.224 1.517; H 1.678 -0.255 0.466; H -0.636 -1.359 -0.919", "run_times": ["ωB97X-D3(BJ) relaxations of a neutral species, with its vibrations, and its single points in four functionals and with spin–orbit coupling, and its ions at that structure, its Hartree–Fock orbitals and its dipole in small fields, in PySCF (5 atoms): 162 s on 4 vCPUs (AMD EPYC).", "ωB97X-D3(BJ) single points of a neutral and its cation, with the neutral's Hartree–Fock orbitals and G0W0 levels, in PySCF (5 atoms): 27 s on 4 vCPUs (Intel Xeon)."]}